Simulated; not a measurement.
{"series": "A free film of α (corundum, R-3c) Ga2O3 with (11-20) faces, at its crystal's own lattice, bare", "what_changes": "the thickness", "about": "These values are gathered from the members' own records, and the series may have further members that aren't given here. A pair of members is compared in the methods that have both. The methods disagree on it if two put it in opposite orders, each by more than any stated margin, and it's otherwise too close to tell if one is within that margin. Signs are counted likewise. A percentage is null where the mean size is within the margin. Agreement between methods doesn't show that they're right.", "quantities": [{"quantity": "the mean surface energy of its two faces, in J/m²", "methods_and_checks": ["Single points, in VASP unless another code is named, on r²SCAN+rVV10 structures that the learned potential PET-MAD searched, at 0 K with static nuclei. One-shot HSE06 is HSE06's energy and levels on r²SCAN+rVV10's orbitals, without self-consistency. r²SCAN+rVV10's bare surface energies, as means over Wulff shapes, against 17 measured on oxides, nearly all by calorimetry on powders: 28% off on average (our mark is 25%), and 7 are too large in size; the changes between them are 79% off (mark 50%), and 37 of 49 go the right way. This missed our marks. The measurements disagree too: monoclinic ZrO2 has 3.45 J/m² by its heat of solution (Radha et al., 2009), and 1.93 by that of adsorbing water (Drazin and Castro, 2015). r²SCAN+rVV10's shifts of the outer atoms, against 18 from diffraction on TiO2, Al2O3, MgO and ZnO: 64% off on average (our mark is 40%), and 12 are too large in size; 16 of 18 have the right sign. This missed our marks. A search with twice the effort, from another seed, found a lower form, by over 0.02 J/m², in 0 of 40 bare films that keep their phase. The largest gain was 0.00 J/m², or 0% of their mean surface energy. The records give the forms so found, but a film with no such start may have missed as much."], "members": [{"member": "2 layers", "note": "A film that we count as having left this phase is 0.40 J/m² lower in r²SCAN+rVV10. Any faces with which it leaves its phase are passed over, so its faces needn't be those that it has at other thicknesses.", "r²SCAN+rVV10": 1.871, "r²SCAN": 1.63, "PBEsol": 1.467, "LDA": 1.726, "one-shot HSE06": 1.466, "HSE06": 1.459}, {"member": "3 layers", "note": "A film that we count as having left this phase is 0.19 J/m² lower in r²SCAN+rVV10. Any faces with which it leaves its phase are passed over, so its faces needn't be those that it has at other thicknesses.", "r²SCAN+rVV10": 1.93, "r²SCAN": 1.674, "PBEsol": 1.507, "LDA": 1.778, "one-shot HSE06": 1.502, "HSE06": 1.496}, {"member": "4 layers", "note": "It narrowly fails our marks itself, but is counted as keeping its phase, since it has a thicker film's faces.", "r²SCAN+rVV10": 1.875, "r²SCAN": 1.598, "PBEsol": 1.43, "LDA": 1.735, "one-shot HSE06": 1.392}, {"member": "5 layers", "r²SCAN+rVV10": 1.9, "r²SCAN": 1.621, "PBEsol": 1.452, "LDA": 1.757, "one-shot HSE06": 1.417}, {"member": "6 layers", "r²SCAN+rVV10": 1.905, "r²SCAN": 1.626, "PBEsol": 1.457, "LDA": 1.761, "one-shot HSE06": 1.422}, {"member": "7 layers", "r²SCAN+rVV10": 1.908, "r²SCAN": 1.628, "PBEsol": 1.459, "LDA": 1.761, "one-shot HSE06": 1.424}, {"member": "10 layers", "r²SCAN+rVV10": 1.907, "r²SCAN": 1.628, "PBEsol": 1.459, "LDA": 1.758, "one-shot HSE06": 1.423}], "agreement": {"margin": 0.02, "all methods": {"on_each_member's_sign": {"agree": 7, "disagree": 0}, "on_each_pair's_order": {"agree": 7, "disagree": 4, "too_close_to_tell": 10}}, "r²SCAN against r²SCAN+rVV10": {"on_each_member's_sign": {"agree": 7, "disagree": 0}, "on_each_pair's_order": {"agree": 10, "disagree": 0, "too_close_to_tell": 11}, "mean_difference": -0.27, "mean_absolute_difference_as_percent_of_the_mean_size": 14.2, "mean_absolute_difference_in_changes_between_members_as_percent_of_their_mean_size": 66.0}, "PBEsol against r²SCAN+rVV10": {"on_each_member's_sign": {"agree": 7, "disagree": 0}, "on_each_pair's_order": {"agree": 10, "disagree": 0, "too_close_to_tell": 11}, "mean_difference": -0.438, "mean_absolute_difference_as_percent_of_the_mean_size": 23.1, "mean_absolute_difference_in_changes_between_members_as_percent_of_their_mean_size": 75.2}, "LDA against r²SCAN+rVV10": {"on_each_member's_sign": {"agree": 7, "disagree": 0}, "on_each_pair's_order": {"agree": 11, "disagree": 0, "too_close_to_tell": 10}, "mean_difference": -0.146, "mean_absolute_difference_as_percent_of_the_mean_size": 7.7, "mean_absolute_difference_in_changes_between_members_as_percent_of_their_mean_size": 20.4}, "one-shot HSE06 against r²SCAN+rVV10": {"on_each_member's_sign": {"agree": 7, "disagree": 0}, "on_each_pair's_order": {"agree": 10, "disagree": 4, "too_close_to_tell": 7}, "mean_difference": -0.464, "mean_absolute_difference_as_percent_of_the_mean_size": 24.4, "mean_absolute_difference_in_changes_between_members_as_percent_of_their_mean_size": 139.6}, "HSE06 against r²SCAN+rVV10": {"on_each_member's_sign": {"agree": 2, "disagree": 0}, "on_each_pair's_order": {"agree": 1, "disagree": 0}, "mean_difference": -0.423, "mean_absolute_difference_as_percent_of_the_mean_size": 22.3, "mean_absolute_difference_in_changes_between_members_as_percent_of_their_mean_size": 37.3}}}, {"quantity": "the film's energy over the compound's usual crystal, in meV per cation", "methods_and_checks": ["Single points, in VASP unless another code is named, on r²SCAN+rVV10 structures that the learned potential PET-MAD searched, at 0 K with static nuclei. One-shot HSE06 is HSE06's energy and levels on r²SCAN+rVV10's orbitals, without self-consistency. r²SCAN+rVV10's bare surface energies, as means over Wulff shapes, against 17 measured on oxides, nearly all by calorimetry on powders: 28% off on average (our mark is 25%), and 7 are too large in size; the changes between them are 79% off (mark 50%), and 37 of 49 go the right way. This missed our marks. The measurements disagree too: monoclinic ZrO2 has 3.45 J/m² by its heat of solution (Radha et al., 2009), and 1.93 by that of adsorbing water (Drazin and Castro, 2015). r²SCAN+rVV10's shifts of the outer atoms, against 18 from diffraction on TiO2, Al2O3, MgO and ZnO: 64% off on average (our mark is 40%), and 12 are too large in size; 16 of 18 have the right sign. This missed our marks. A search with twice the effort, from another seed, found a lower form, by over 0.02 J/m², in 0 of 40 bare films that keep their phase. The largest gain was 0.00 J/m², or 0% of their mean surface energy. The records give the forms so found, but a film with no such start may have missed as much."], "members": [{"member": "2 layers", "note": "A film that we count as having left this phase is 0.40 J/m² lower in r²SCAN+rVV10. Any faces with which it leaves its phase are passed over, so its faces needn't be those that it has at other thicknesses.", "r²SCAN+rVV10": 1128.9, "r²SCAN": 1013.1, "PBEsol": 910.7, "LDA": 1036.7, "one-shot HSE06": 957.9, "HSE06": 954.7}, {"member": "3 layers", "note": "A film that we count as having left this phase is 0.19 J/m² lower in r²SCAN+rVV10. Any faces with which it leaves its phase are passed over, so its faces needn't be those that it has at other thicknesses.", "r²SCAN+rVV10": 776.1, "r²SCAN": 702.6, "PBEsol": 631.8, "LDA": 710.1, "one-shot HSE06": 677.6, "HSE06": 675.7}, {"member": "4 layers", "note": "It narrowly fails our marks itself, but is counted as keeping its phase, since it has a thicker film's faces.", "r²SCAN+rVV10": 565.0, "r²SCAN": 511.2, "PBEsol": 456.6, "LDA": 517.9, "one-shot HSE06": 493.0}, {"member": "5 layers", "r²SCAN+rVV10": 457.8, "r²SCAN": 420.2, "PBEsol": 375.6, "LDA": 418.5, "one-shot HSE06": 414.8}, {"member": "6 layers", "r²SCAN+rVV10": 382.4, "r²SCAN": 355.9, "PBEsol": 318.1, "LDA": 348.5, "one-shot HSE06": 358.7}, {"member": "7 layers", "r²SCAN+rVV10": 328.0, "r²SCAN": 309.6, "PBEsol": 276.6, "LDA": 297.9, "one-shot HSE06": 318.2}, {"member": "10 layers", "r²SCAN+rVV10": 229.1, "r²SCAN": 225.2, "PBEsol": 201.0, "LDA": 206.3, "one-shot HSE06": 244.4}], "agreement": {"margin": 3.0, "all methods": {"on_each_member's_sign": {"agree": 7, "disagree": 0}, "on_each_pair's_order": {"agree": 21, "disagree": 0}}, "r²SCAN against r²SCAN+rVV10": {"on_each_member's_sign": {"agree": 7, "disagree": 0}, "on_each_pair's_order": {"agree": 21, "disagree": 0}, "mean_difference": -47.1, "mean_absolute_difference_as_percent_of_the_mean_size": 8.5, "mean_absolute_difference_in_changes_between_members_as_percent_of_their_mean_size": 12.5}, "PBEsol against r²SCAN+rVV10": {"on_each_member's_sign": {"agree": 7, "disagree": 0}, "on_each_pair's_order": {"agree": 21, "disagree": 0}, "mean_difference": -99.6, "mean_absolute_difference_as_percent_of_the_mean_size": 18.0, "mean_absolute_difference_in_changes_between_members_as_percent_of_their_mean_size": 21.2}, "LDA against r²SCAN+rVV10": {"on_each_member's_sign": {"agree": 7, "disagree": 0}, "on_each_pair's_order": {"agree": 21, "disagree": 0}, "mean_difference": -47.3, "mean_absolute_difference_as_percent_of_the_mean_size": 8.6, "mean_absolute_difference_in_changes_between_members_as_percent_of_their_mean_size": 7.8}, "one-shot HSE06 against r²SCAN+rVV10": {"on_each_member's_sign": {"agree": 7, "disagree": 0}, "on_each_pair's_order": {"agree": 21, "disagree": 0}, "mean_difference": -57.5, "mean_absolute_difference_as_percent_of_the_mean_size": 11.2, "mean_absolute_difference_in_changes_between_members_as_percent_of_their_mean_size": 20.8}, "HSE06 against r²SCAN+rVV10": {"on_each_member's_sign": {"agree": 2, "disagree": 0}, "on_each_pair's_order": {"agree": 1, "disagree": 0}, "mean_difference": -137.0, "mean_absolute_difference_as_percent_of_the_mean_size": 14.4, "mean_absolute_difference_in_changes_between_members_as_percent_of_their_mean_size": 20.9}}}, {"quantity": "the film's gap, in eV", "methods_and_checks": ["Single points, in VASP unless another code is named, on r²SCAN+rVV10 structures that the learned potential PET-MAD searched, at 0 K with static nuclei. One-shot HSE06 is HSE06's energy and levels on r²SCAN+rVV10's orbitals, without self-consistency. The crystals' ionisation energies in HSE06, one-shot or self-consistent, against 9 from photoemission on oxides and GaN: 7% off on average (our mark is 10%), and 3 are too large in size; the changes between them are 71% off (mark 50%), and 24 of 27 go the right way. This missed our marks. A search with twice the effort, from another seed, found a lower form, by over 0.02 J/m², in 0 of 40 bare films that keep their phase. The largest gain was 0.00 J/m², or 0% of their mean surface energy. The records give the forms so found, but a film with no such start may have missed as much. One-shot gaps are wider than self-consistent ones by 10% in TiO2, 32% in CeO2, and within 5% of them in our other compounds that had both."], "members": [{"member": "2 layers", "note": "A film that we count as having left this phase is 0.40 J/m² lower in r²SCAN+rVV10. Any faces with which it leaves its phase are passed over, so its faces needn't be those that it has at other thicknesses.", "r²SCAN+rVV10": 2.07, "one-shot HSE06": 3.19, "HSE06": 3.18}, {"member": "3 layers", "note": "A film that we count as having left this phase is 0.19 J/m² lower in r²SCAN+rVV10. Any faces with which it leaves its phase are passed over, so its faces needn't be those that it has at other thicknesses.", "r²SCAN+rVV10": 2.12, "one-shot HSE06": 3.25, "HSE06": 3.25}, {"member": "4 layers", "note": "It narrowly fails our marks itself, but is counted as keeping its phase, since it has a thicker film's faces.", "r²SCAN+rVV10": 2.45, "one-shot HSE06": 3.58}, {"member": "5 layers", "r²SCAN+rVV10": 2.44, "one-shot HSE06": 3.57}, {"member": "6 layers", "r²SCAN+rVV10": 2.45, "one-shot HSE06": 3.58}, {"member": "7 layers", "r²SCAN+rVV10": 2.46, "one-shot HSE06": 3.59}, {"member": "10 layers", "r²SCAN+rVV10": 2.49, "one-shot HSE06": 3.63}], "agreement": {"margin": 0.05, "all methods": {"on_each_member's_sign": {"agree": 7, "disagree": 0}, "on_each_pair's_order": {"agree": 10, "disagree": 0, "too_close_to_tell": 11}}, "one-shot HSE06 against r²SCAN+rVV10": {"on_each_member's_sign": {"agree": 7, "disagree": 0}, "on_each_pair's_order": {"agree": 10, "disagree": 0, "too_close_to_tell": 11}, "mean_difference": 1.13, "mean_absolute_difference_as_percent_of_the_mean_size": 48.0, "mean_absolute_difference_in_changes_between_members_as_percent_of_their_mean_size": 3.1}, "HSE06 against r²SCAN+rVV10": {"on_each_member's_sign": {"agree": 2, "disagree": 0}, "on_each_pair's_order": {"agree": 0, "disagree": 0, "too_close_to_tell": 1}, "mean_difference": 1.12, "mean_absolute_difference_as_percent_of_the_mean_size": 53.5, "mean_absolute_difference_in_changes_between_members_as_percent_of_their_mean_size": 40.0}}}, {"quantity": "the crystal's ionisation energy through the film's faces, as their mean, in eV", "methods_and_checks": ["Single points, in VASP unless another code is named, on r²SCAN+rVV10 structures that the learned potential PET-MAD searched, at 0 K with static nuclei. One-shot HSE06 is HSE06's energy and levels on r²SCAN+rVV10's orbitals, without self-consistency. The crystals' ionisation energies in HSE06, one-shot or self-consistent, against 9 from photoemission on oxides and GaN: 7% off on average (our mark is 10%), and 3 are too large in size; the changes between them are 71% off (mark 50%), and 24 of 27 go the right way. This missed our marks. A search with twice the effort, from another seed, found a lower form, by over 0.02 J/m², in 0 of 40 bare films that keep their phase. The largest gain was 0.00 J/m², or 0% of their mean surface energy. The records give the forms so found, but a film with no such start may have missed as much. One-shot gaps are wider than self-consistent ones by 10% in TiO2, 32% in CeO2, and within 5% of them in our other compounds that had both."], "members": [{"member": "2 layers", "note": "A film that we count as having left this phase is 0.40 J/m² lower in r²SCAN+rVV10. Any faces with which it leaves its phase are passed over, so its faces needn't be those that it has at other thicknesses.", "r²SCAN+rVV10": 8.33, "one-shot HSE06": 9.09, "HSE06": 9.04}, {"member": "3 layers", "note": "A film that we count as having left this phase is 0.19 J/m² lower in r²SCAN+rVV10. Any faces with which it leaves its phase are passed over, so its faces needn't be those that it has at other thicknesses.", "r²SCAN+rVV10": 8.67, "one-shot HSE06": 9.45, "HSE06": 9.38}, {"member": "4 layers", "note": "It narrowly fails our marks itself, but is counted as keeping its phase, since it has a thicker film's faces.", "r²SCAN+rVV10": 8.35, "one-shot HSE06": 9.12}, {"member": "5 layers", "r²SCAN+rVV10": 8.38, "one-shot HSE06": 9.16}, {"member": "6 layers", "r²SCAN+rVV10": 8.35, "one-shot HSE06": 9.13}, {"member": "7 layers", "r²SCAN+rVV10": 8.34, "one-shot HSE06": 9.12}, {"member": "10 layers", "r²SCAN+rVV10": 8.32, "one-shot HSE06": 9.1}], "agreement": {"margin": 0.05, "all methods": {"on_each_member's_sign": {"agree": 7, "disagree": 0}, "on_each_pair's_order": {"agree": 7, "disagree": 0, "too_close_to_tell": 14}}, "one-shot HSE06 against r²SCAN+rVV10": {"on_each_member's_sign": {"agree": 7, "disagree": 0}, "on_each_pair's_order": {"agree": 7, "disagree": 0, "too_close_to_tell": 14}, "mean_difference": 0.776, "mean_absolute_difference_as_percent_of_the_mean_size": 9.2, "mean_absolute_difference_in_changes_between_members_as_percent_of_their_mean_size": 6.9}, "HSE06 against r²SCAN+rVV10": {"on_each_member's_sign": {"agree": 2, "disagree": 0}, "on_each_pair's_order": {"agree": 1, "disagree": 0}, "mean_difference": 0.71, "mean_absolute_difference_as_percent_of_the_mean_size": 8.4, "mean_absolute_difference_in_changes_between_members_as_percent_of_their_mean_size": 0.0}}}, {"quantity": "the mean surface stress, in N/m", "methods_and_checks": ["Single points, in VASP unless another code is named, on r²SCAN+rVV10 structures that the learned potential PET-MAD searched, at 0 K with static nuclei. One-shot HSE06 is HSE06's energy and levels on r²SCAN+rVV10's orbitals, without self-consistency. It hasn't been checked against measurements. A search with twice the effort, from another seed, found a lower form, by over 0.02 J/m², in 0 of 40 bare films that keep their phase. The largest gain was 0.00 J/m², or 0% of their mean surface energy. The records give the forms so found, but a film with no such start may have missed as much."], "members": [{"member": "2 layers", "note": "A film that we count as having left this phase is 0.40 J/m² lower in r²SCAN+rVV10. Any faces with which it leaves its phase are passed over, so its faces needn't be those that it has at other thicknesses.", "r²SCAN+rVV10": 1.58}, {"member": "3 layers", "note": "A film that we count as having left this phase is 0.19 J/m² lower in r²SCAN+rVV10. Any faces with which it leaves its phase are passed over, so its faces needn't be those that it has at other thicknesses.", "r²SCAN+rVV10": 1.85}, {"member": "4 layers", "note": "It narrowly fails our marks itself, but is counted as keeping its phase, since it has a thicker film's faces.", "r²SCAN+rVV10": 2.58}, {"member": "5 layers", "r²SCAN+rVV10": 2.6}, {"member": "6 layers", "r²SCAN+rVV10": 2.65}, {"member": "7 layers", "r²SCAN+rVV10": 2.6}, {"member": "10 layers", "r²SCAN+rVV10": 2.57}]}]}